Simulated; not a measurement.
{"formula": "Cs4PtP2", "space_group": "R-3m", "property": "magnetic ground state among collinear orders", "method": {"name": "r²SCAN+rVV10", "program": "dft", "known_error": "On insulators without a U in our tests, it told rightly whether a magnet has a net moment or is an antiferromagnet in 124 of 135, missed measured ordered moments by 0.4 μB on average, and gave an order to 9 of 22 that really have none. Its competing phases and elements may have used any of our builds. Put on one zero, their energies agreed within 0.13 meV per atom in nine of ten, but about one magnetic run in fifty ended in another state."}, "notes": ["The moments are spins alone, and a site's is that within a sphere whose radius is about 0.4 of its atom's shortest bond.", "The values with spin–orbit coupling rest on a further run, with no atom moved and the spins started along c. All the others leave it out.", "Without a U, the gap in r²SCAN+rVV10 of a compound with moments on an open d shell can be several times too narrow.", "The magnetic orders were compared without spin–orbit coupling, which is strong on Pt, and can change which is lowest."], "caution": "Some of these results are doubtful; see the notes after them.", "values": {"magnetic_order": "antiferromagnetic", "kind_of_order_is_decided_in_this_method": true, "net_moment_μB_per_formula_unit": 0.0, "site_moments_μB": {"Pt": [0.46, -0.46], "P": [0.22, -0.22]}, "with_spin_orbit": {"sizes_of_spin_moments_μB": {"Pt": 0.45, "P": 0.21}}, "without_it_on_the_same_k_points": {"sizes_of_spin_moments_μB": {"Pt": 0.46, "P": 0.22}}, "list_of_orders": [{"order": "the ground state's order (spins opposed in 2/3 of the Pt–Pt pairs at 6.04 Å and 2/3 at 9.76 Å)", "energy_meV_per_magnetic_atom": -19.5}, {"order": "spins opposed in 2/3 of the Pt–Pt pairs at 6.04 Å and 1/3 at 9.76 Å", "energy_meV_per_magnetic_atom": -18.0}, {"order": "spins opposed in none of the Pt–Pt pairs at 6.04 Å and all at 9.76 Å", "energy_meV_per_magnetic_atom": -7.0}, {"order": "parallel spins", "energy_meV_per_magnetic_atom": 0}]}, "structure": {"cell": {"a": 6.036, "c": 27.31}, "sites": [["Cs", "6c", 0, 0, 0.2124], ["Cs", "6c", 0, 0, 0.3714], ["Pt", "3a", 0, 0, 0], ["P", "6c", 0, 0, 0.0822]], "relaxed_in": "r²SCAN+rVV10", "starting_structure": "a calculated one, made by putting other elements into a structure from the Materials Project or the Crystallography Open Database and relaxing it with the learned potential PET-OMat"}, "ground_state": {"method": "r²SCAN+rVV10", "program": "dft", "energy_above_hull_meV_per_atom": 21}, "notes_on_the_results": {"notes": ["By their coarse meshes of k-points, the list's energies can be several meV off.", "Spins are opposed in 2/3 of the Pt–Pt pairs at 6.04 Å. The spins form alternating (012) layers, 4.9 Å apart. With its spins parallel, the net moment is 2.00 μB per formula unit, which counts the spin outside the spheres too.", "This is the lowest state found from five collinear starts. The list's distances and energies, per Pt, are from rougher runs with fewer k-points, on the structure relaxed from parallel spins. With the two compared states relaxed and with the full k-points, this state lies 19.7 meV per Pt below parallel spins. The list leaves out the state without moments, which lies at +245.", "By our own fit to the orders' energies, the Pt–Pt pairs at 6.04 Å favour opposed spins, yet this order has 1/3 of them parallel. So a non-collinear order, which this search leaves out, may be lower.", "In its magnetic order, a distortion strains the crystal by up to 0.2%, which is averaged out in the structure that is given."]}}